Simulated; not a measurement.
{"formula": "YRh3Si2", "space_group": "Imma", "property": "surface energy and work function", "of": {"face": "(0 1 0)", "terminations": ["Si, with 2 Rh at 0.75 Å beneath it as cut", "YRh, with Si at 1.65 Å beneath it as cut"]}, "method": {"name": "r²SCAN on a slab", "program": "dft", "known_error": "In our r²SCAN tests, work functions were 0.2 eV too low on average and up to 0.7 (37 faces of 16 crystals), and five elements' mean surface energies within 21% of measurement; compounds' are untested."}, "notes": ["The surface stress is rough: in our test on one face of a metal, it went from 0.8 to 1.9 N/m with the mesh and the thickness.", "The cut breaks 20.3 Y–Rh (3.07 to 3.53 Å), 15.2 Y–Si (3.15 to 3.28 Å), 10.2 Rh–Rh (2.77 Å) and 10.2 Rh–Si (2.45 Å) bonds per nm², for the two new faces together.", "The slab's two sides differ, so its energy and stress are their means, and any pair of numbers is in the order of the terminations.", "The slab is bare and stoichiometric. A learned potential (PET-OMat) chose its cut and starting positions, from which r²SCAN relaxed it, with its middle held. A reconstruction may have been missed, and no other thickness was tried."], "caution": "The crystal's structure or ground state is in some doubt; see the notes after the results.", "structure": {"cell": {"a": 7.133, "b": 9.571, "c": 5.522}, "sites": [["Y", "4e", 0, 0.25, 0.7081], ["Rh", "4c", 0.25, 0.25, 0.25], ["Rh", "8f", 0.2848, 0, 0], ["Si", "8h", 0, 0.078, 0.1954]], "relaxed_in": "r²SCAN", "starting_structure": "a calculated one from the Materials Project", "slab": {"atoms": 36, "thickness_A": 14.4, "surface_cell": {"a": 5.52, "b": 7.13, "gamma": 90.0}}}, "values": {"mean_surface_energy_J_per_m2": 2.08, "work_function_eV": [4.81, 4.0], "mean_tensile_surface_stress_averaged_over_directions_N_per_m": 0.9, "outer_atoms_move_out_from_slab_middle_A": [{"Si": -0.2}, {"Rh": 0.0, "Y": -0.18}]}, "ground_state": {"method": "r²SCAN", "program": "dft", "energy_above_hull_meV_per_atom": 0, "magnetic_order": "none"}, "notes_on_the_results": {"notes": ["The remaining notes are on the crystal's structure and ground state.", "Learned potentials relaxed some other structures of this formula and put them higher, and DFT didn't calculate them, so one may still be lower."]}, "run_times": {"this_property": ["The learned potential PET-OMat, first guess at the structure, which DFT may not use (12 atoms): 9 s on 4 vCPUs (Intel Xeon).", "The learned potential PET-OMat, screening and relaxations of candidate slabs, 3 runs (at most 112 atoms): from 58 s (1 face) to 3.8 min (12 faces) on 16 vCPUs (Intel Xeon), summing to 5.7 min.", "r²SCAN relaxation in a fixed cell, 6 runs (cell with vacuum): from 54 s (36 atoms, 42 k-points, 5 steps) to 2.4 min (48 atoms, 28 k-points, 5 steps) on 16 vCPUs (AMD EPYC), summing to 8.6 min.", "r²SCAN single point, 12 runs: from 29 s (12 atoms, 1,215 k-points) to 2.6 min (48 atoms, 50 k-points, cell with vacuum) on 16 vCPUs (AMD EPYC), summing to 15 min.", "Together these used 7.8 vCPU-hours.", "These runs were for 6 cuts of its faces together."]}}